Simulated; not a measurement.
{"formula": "Cs4NpCl7", "space_group": "C2/m", "property": "refractive index and optical absorption", "method": {"name": "r²SCAN+rVV10 by independent particles, moved to HSE06's gap, without excitons, local fields, phonons or spin–orbit coupling", "program": "dft", "known_error": "We have no test on magnets, and in our tests on 54 other crystals with direct gaps over 1.2 eV, it missed the refractive index measured below the gap by 3% on average."}, "notes": ["Spin–orbit coupling, which is left out, splits a partly filled f shell, and may change the gap and this spectrum markedly.", "The onsets share the error of HSE06's gap. We have no test on such magnets, and in our tests on four magnetic dioxides of actinides HSE06 missed the measured gap by 0.3 eV on average.", "The remaining notes are on the crystal's structure and ground state.", "A partly filled 5f shell has several states in r²SCAN, and a calculation can end in one that is up to 0.1 eV per atom above the lowest, with another gap and another ranking of the magnetic orders.", "The ground state's moments on neptunium are the spins alone, without the orbital moments that spin–orbit coupling brings. The real moments on neptunium, and their order, may be quite different, or they may vanish.", "r²SCAN puts the filled 5f levels of neptunium too high and the empty ones too low, so the real gap may be much wider than r²SCAN's, as it was by 1.5 to 2 eV in our tests of three dioxides.", "With spin–orbit coupling a gap in r²SCAN+rVV10 is usually too narrow, so it needn't be nearer the real one than the gap without.", "r²SCAN+rVV10 can choose the wrong magnetic order, or give one to a crystal that really has none."], "caution": "Some of these results are doubtful; see the notes after them.", "values": {"refractive_index_at_long_wavelengths": 1.6, "electronic_permittivity": 2.57, "refractive_index_at_589_nm": 1.62, "refractive_index_at_589_nm_by_polarisation": {"at 23° from b": 1.61, "at 54° from a": 1.62, "at 26° from c": 1.64}, "birefringence_at_long_wavelengths": 0.022, "birefringence_at_589_nm": 0.025, "abbe_number": 45, "onset_of_direct_absorption_at_1_per_μm_eV": 4.64, "onset_above_band_gap_eV": 0.87, "onset_of_direct_absorption_at_10_per_μm_eV": 4.85, "direct_absorption_at_589_nm_per_μm": 0, "efficiency_of_an_ideal_solar_cell_0.5_μm_thick_by_direct_absorption_percent": 0.0}, "structure": {"cell": {"a": 17.164, "b": 5.585, "c": 11.579, "beta": 124.52}, "sites": [["Cs", "4i", 0.2666, 0, 0.6575], ["Cs", "4i", 0.4223, 0, 0.2341], ["Np", "2a", 0, 0, 0], ["Cl", "2b", 0, 0.5, 0], ["Cl", "4i", 0.0767, 0, 0.2773], ["Cl", "4i", 0.1704, 0, 0.0354], ["Cl", "4i", 0.3622, 0, 0.4615]], "relaxed_in": "r²SCAN+rVV10", "starting_structure": "a calculated one from the Alexandria database"}, "ground_state": {"method": "r²SCAN+rVV10", "program": "dft", "energy_above_hull_meV_per_atom": 68, "magnetic_order": "antiferromagnetic", "kind_of_order_is_decided_in_this_method": false}, "notes_on_the_results": {"notes": ["Every transition is moved up by 1.93 eV, which makes the least direct gap 3.79 eV, as in HSE06. That is also its band gap, to within 0.02 eV.", "The transition across r²SCAN+rVV10's least direct gap is forbidden or nearly so: its Kane energy 2|p|²/m is under 0.01 eV. No transition at that point up to 3.0 eV higher has a mean Kane energy of 1 eV.", "Direct absorption that is under 1 per μm, but can still matter in a thick piece, begins at the least direct gap of 3.79 eV.", "Some polarisation reaches 1 per μm at 4.51 eV, and at 4.94 eV all of them do, a spread of 0.43 eV. The first polarisation lies at 42° from c and the last at 47° from c, 78° apart. In between, the strongest absorption falls back to 2.0 per μm, at 4.59 eV.", "Up to 11 eV, the mean ε₂, smoothed by 0.1 eV, has peaks of 0.61 at 5.0 eV, 2.5 at 9.2 eV and 3.1 at 10.6 eV.", "The shift exceeds the gap that it corrects, so the strength of the absorption near the edge is uncertain. Where that absorption is strong, the index is uncertain too, even at long wavelengths. In a magnet one shift for all transitions is crude, and those within an ion's own shell, which colour many such crystals, are missing. Its magnetic order, with its orbitals, has less symmetry than the given structure, and so adds to any difference between polarisations. Domains, or warmth, would average that part out. With Np, spin–orbit coupling could lower the edge by anything from almost nothing to about 1.2 eV, and no value from this spectrum is corrected for that. If p, d or f levels of Np form a band edge, spin–orbit coupling mixes them, which can brighten a weak or forbidden transition, though not one that parity forbids, and can shrink the spread between polarisations. r²SCAN+rVV10 misplaces the f levels of Np, so the transitions from or to them are unreliable.", "The remaining notes are on the crystal's structure and ground state.", "In its magnetic order, a distortion strains the crystal by up to 0.6% and shifts atoms by up to 0.06 Å, which is averaged out in the structure that is given."]}, "run_times": {"this_property": ["HSE06 single point with band energies, 2 runs (24 atoms, 8 k-points, bands at 4 k-points, spin-polarised): 19 min to 1.9 h each on 32 vCPUs (Intel Xeon).", "PBEsol+U single point, 2 runs (24 atoms, 8 k-points, spin-polarised): 26 s to 7.2 min each on 4 vCPUs (Intel Xeon).", "PBEsol+U search for the lowest filling of the orbitals (24 atoms, 8 k-points, spin-polarised, light settings): 10 min on 4 vCPUs (Intel Xeon).", "r²SCAN+rVV10 single point with independent-particle optics, 2 runs (24 atoms, 60 k-points, spin-polarised): 5.9 min (1 k-point for the optics, 75 empty bands) and 92 min (177 empty bands, k·p interpolation between the k-points) on 16 vCPUs (Intel Xeon).", "Together these used 98 vCPU-hours."]}}